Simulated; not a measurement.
{"title": "The residual resistivity of Al3Ir (space group P6_3/mmc) with a long-range order of 0.75", "composition, at.%": {"Al": 75.0, "Ir": 25.0}, "the perfect crystal": "Al3Ir (space group P6_3/mmc), P6_3/mmc (194)", "series": ["The residual resistivity of Al3Ir (space group P6_3/mmc) as it loses its order", "The residual resistivity of aluminides with a long-range order of about 0.75"], "method": "The Kubo–Greenwood formula, summed by our own script on the levels and velocities of plane-wave PAW DFT in VASP 6.6.1, in r²SCAN, PBEsol and LDA, all on structures that PBEsol relaxed at 400 eV on 2×2×2 k-points. Each method has one self-consistent run on each cell, on 8 other inequivalent k-points, at 400 eV, with a Gaussian smearing of 0.1 eV and the PBE PAW datasets Al and Ir. The runs have no spin, and no moments were tried. A periodic cell conducts perfectly by itself, so each one's conductivity, as a mean over directions, was summed with an added scattering rate η of 0.1 to 0.5 eV (a Lorentzian's half width), and fitted to 1/(ρ + aη) + cη. The result is the cells' mean ρ, and the extrapolation is our own. The atoms are at rest, so it leaves out phonons, as well as grain boundaries, surfaces, spin–orbit coupling and localisation beyond the cell.", "structures found by": "Three supercells of different shapes each had 144 Al and 48 Ir sites. In each, 9 random atoms of each element swapped places. The long-range order is 1 less the shares of each element's sites that hold the other, so that 0 is random. Each cell was shaken and relaxed on the learned potential PET-MAD, and PBEsol then relaxed its atoms and its cell. The disorder is frozen in, and wasn't annealed. We didn't calculate whether the crystal would hold so much, or would hold it in this form, so a real film may instead have other defects, clusters or a second phase.", "our tests": "We compared about 680 of our results with about 3 defects for each 100 sites, in PBEsol, with the dilute limit by another method and program, which they needn't match exactly. In hosts with ample carriers, about 530 defects with no spin gave a median of 0.99 times that limit, with four fifths between 0.78 and 1.22 times, and all between 0.3 and 2.5. Another 70 weak scatterers, whose limit is under 5 µΩ·cm, gave 0.8 to 2.3 times, and 34 that were run with spin 0.2 to 1.9. In semimetals and other hosts with few carriers, 46 gave 0.1 to 3.3 times. That leaves out the cases that we call unresolved and ten whose guests lay in another place, and no larger amount was compared. The functionals share these errors, so their spread is no bound on them.", "lab check": "This method narrowly passed its lab check on crystals. r²SCAN (or PBEsol, for three with moments) was off by a factor of 1.32 on average, where our limit for passing is 1.35, against the measured residual resistivities of 21 crystals with 2 to 26% of vacancies or solutes. It gave 0.6 to 1.3 times the measured value, but 3.5 times for one nitride whose perfect crystal is unstable. It put in the right order all ten pairs that differ only in amount, and whose measured values differ by over 20%. None had interstitials or exchanged atoms, and none was of NiAl, TiN, Ru, Mo, Rh or Ir.", "doubts": ["Some of these results are doubtful; see the notes after them."], "results": {"r²SCAN": {"the residual resistivity, in µΩ·cm": 226, "the same from each cell alone, µΩ·cm": [216, 261, 202], "the same from η of 0.2 to 0.6 eV, µΩ·cm": 230, "the same for the perfect crystal, which should give zero, µΩ·cm": 11.0, "states at the Fermi level, per eV and atom": 0.22, "the perfect crystal's states there": 0.22, "energy over the perfect crystal, eV per atom": 0.142}, "PBEsol": {"the residual resistivity, in µΩ·cm": 208, "the same from each cell alone, µΩ·cm": [200, 235, 190], "the same from η of 0.2 to 0.6 eV, µΩ·cm": 210, "the same for the perfect crystal, which should give zero, µΩ·cm": 9.2, "states at the Fermi level, per eV and atom": 0.25, "the perfect crystal's states there": 0.25, "energy over the perfect crystal, eV per atom": 0.125}, "LDA": {"the residual resistivity, in µΩ·cm": 205, "the same from each cell alone, µΩ·cm": [196, 232, 188], "the same from η of 0.2 to 0.6 eV, µΩ·cm": 207, "the same for the perfect crystal, which should give zero, µΩ·cm": 9.2, "states at the Fermi level, per eV and atom": 0.25, "the perfect crystal's states there": 0.25, "energy over the perfect crystal, eV per atom": 0.125}}, "the methods' range, as % of their mean": 10, "each element's rough share of the states at the Fermi level within the atoms' spheres, in r²SCAN, %": {"Al": 31, "Ir": 69}, "the relaxed cells, in PBEsol": {"density, g/cm³": 7.27, "the perfect crystal's density, g/cm³": 7.44, "swelling over the perfect crystal with as many sites, % by volume (unsure by 0.5 points or more)": 2.3, "the largest principal strain of any cell against the perfect crystal, at equal volumes, % (unsure by up to 2 points)": 3.0, "rms move of the atoms from their sites, Å": 0.43, "shortest and typical distance from an atom of the first element to the nearest of the second, Å": {"Ir–Ir": [2.67, 3.3], "Ir–Al": [2.34, 2.45], "Al–Al": [2.47, 2.67]}}, "the first cell": {"vectors, Å": [[-6.381, 11.065, 0.035], [13.101, 7.571, 0.033], [-0.008, -0.053, -15.505]], "atoms, Å": [["Al", -0.03, 0.09, -5.84], ["Al", 12.87, 7.54, -1.81], ["Al", 0.09, 2.38, -3.3], ["Al", 2.28, 1.33, -7.22], ["Al", -4.21, 12.25, -4.58], ["Al", -0.87, 2.86, -0.54], ["Al", 6.82, 18.28, -13.18], ["Al", 6.59, 18.51, -10.33], ["Al", -0.24, 2.59, -10.86], ["Al", 1.71, 1.08, -15.15], ["Al", -3.98, 12.35, -12.3], ["Al", -0.1, 1.78, -8.33], ["Al", 0.0, 2.27, -13.52], ["Al", -2.09, 3.64, -5.8], ["Al", 10.77, 11.09, -2.75], ["Al", -2.14, 6.15, -3.4], ["Al", 0.0, 4.69, -7.29], ["Al", 0.04, 4.91, -4.62], ["Al", -2.01, 5.99, -0.76], ["Al", -2.09, 3.75, -13.58], ["Al", 10.85, 11.03, -8.92], ["Al", -2.1, 5.59, -11.09], ["Al", 0.31, 5.03, -15.09], ["Al", 0.28, 4.79, -12.3], ["Al", -2.0, 6.22, -8.48], ["Al", -2.01, 6.31, -13.62], ["Al", -4.16, 7.39, -5.67], ["Al", -4.01, 7.42, -1.84], ["Al", -4.52, 9.78, -3.4], ["Al", -2.09, 8.65, -7.11], ["Al", -2.01, 8.64, -4.46], ["Al", -4.3, 9.8, -0.67], ["Al", -4.3, 7.66, -13.36], ["Al", 8.75, 14.97, -10.16], ["Al", -4.15, 9.91, -11.13], ["Al", -2.08, 8.7, -14.96], ["Al", -1.92, 8.85, -12.29], ["Al", -4.51, 9.89, -8.35], ["Al", -2.05, 8.65, -9.7], ["Al", 2.29, 3.79, -5.73], ["Al", 1.95, 3.54, -1.41], ["Al", 2.12, 5.78, -3.14], ["Al", 4.33, 5.05, -7.08], ["Al", 4.55, 5.46, -4.3], ["Al", 2.59, 6.64, -0.48], ["Al", 2.36, 3.41, -13.95], ["Al", 2.08, 3.61, -9.65], ["Al", 2.42, 6.1, -11.03], ["Al", 4.37, 4.96, -14.83], ["Al", 4.38, 4.79, -12.23], ["Al", 2.07, 6.2, -8.33], ["Al", 0.17, 7.34, -5.95], ["Al", 0.23, 7.27, -1.92], ["Al", 0.18, 9.9, -3.27], ["Al", 2.27, 8.89, -6.99], ["Al", 2.26, 8.46, -4.35], ["Al", 0.13, 9.69, -0.64], ["Al", 0.36, 7.37, -13.7], ["Al", 0.11, 7.43, -10.62], ["Al", 0.23, 10.24, -11.17], ["Al", 2.38, 9.39, -14.6], ["Al", 0.15, 10.03, -8.4], ["Al", 2.28, 8.71, -9.57], ["Al", -2.03, 11.05, -5.78], ["Al", -2.12, 11.03, -2.02], ["Al", 3.9, 2.71, -3.26], ["Al", 0.05, 12.36, -6.96], ["Al", -0.08, 12.59, -4.3], ["Al", -2.01, 13.57, -0.46], ["Al", 0.07, 12.42, -1.7], ["Al", -1.84, 11.3, -13.8], ["Al", -2.14, 11.2, -9.57], ["Al", -1.95, 13.55, -10.91], ["Al", 0.94, 11.95, -14.49], ["Al", 0.54, 12.91, -11.96], ["Al", 4.47, 2.68, -8.3], ["Al", 6.29, 3.84, -5.67], ["Al", 6.35, 3.93, -2.64], ["Al", 7.31, 6.63, -3.22], ["Al", 2.54, 16.07, -6.89], ["Al", 2.76, 15.86, -4.33], ["Al", 6.44, 5.9, -0.67], ["Al", 6.57, 6.35, -5.88], ["Al", 0.36, 14.83, -13.93], ["Al", 6.58, 3.94, -9.76], ["Al", 6.03, 6.42, -10.98], ["Al", 2.95, 15.97, -14.87], ["Al", 8.39, 5.03, -12.18], ["Al", 7.26, 6.64, -8.42], ["Al", 4.37, 7.69, -5.91], ["Al", 4.54, 7.43, -2.29], ["Al", 4.07, 10.22, -3.24], ["Al", 6.31, 8.94, -4.44], ["Al", 4.64, 9.84, -0.68], ["Al", 4.14, 7.43, -13.32], ["Al", 4.64, 7.4, -8.82], ["Al", 4.31, 9.4, -11.13], ["Al", 6.44, 8.33, -14.89], ["Al", 6.69, 8.79, -12.31], ["Al", 4.61, 10.13, -8.31], ["Al", 2.09, 11.21, -5.47], ["Al", 2.31, 11.19, -1.41], ["Al", 2.42, 13.46, -3.21], ["Al", 4.11, 12.53, -6.94], ["Al", 4.87, 12.63, -4.41], ["Al", 2.29, 13.77, -0.53], ["Al", 2.41, 11.46, -9.98], ["Al", 3.16, 14.06, -10.86], ["Al", 3.93, 12.06, -14.76], ["Al", 4.51, 12.05, -12.07], ["Al", 2.0, 13.64, -8.32], ["Al", 8.75, 7.4, -0.9], ["Al", 8.75, 9.15, -3.29], ["Al", 8.72, 10.24, -0.74], ["Al", 8.77, 9.74, -5.86], ["Al", 8.64, 7.29, -13.54], ["Al", 8.73, 7.44, -10.61], ["Al", 8.98, 10.19, -10.87], ["Al", 11.19, 8.1, -14.92], ["Al", 10.9, 8.52, -12.35], ["Al", 8.67, 9.09, -8.37], ["Al", 8.85, 9.91, -13.58], ["Al", 6.52, 11.16, -6.23], ["Al", 6.66, 11.21, -2.22], ["Al", 7.07, 13.89, -3.25], ["Al", 9.02, 12.59, -7.08], ["Al", 8.57, 12.03, -4.44], ["Al", 6.51, 13.56, -0.59], ["Al", 6.63, 11.27, -13.86], ["Al", 6.76, 11.16, -9.69], ["Al", 6.43, 13.69, -11.01], ["Al", 8.89, 12.63, -14.94], ["Al", 8.66, 12.46, -12.21], ["Al", 6.81, 13.51, -8.27], ["Al", 4.54, 14.96, -2.01], ["Al", 10.43, 6.91, -3.26], ["Al", 6.53, 16.02, -6.74], ["Al", 5.92, 16.11, -4.17], ["Al", 4.8, 14.75, -13.12], ["Al", 4.46, 14.87, -8.39], ["Al", 4.5, 16.84, -10.92], ["Al", 6.39, 16.02, -14.92], ["Al", 10.73, 6.77, -8.29], ["Al", 6.57, 16.08, -9.33], ["Ir", 0.25, 2.55, -5.91], ["Ir", -4.31, 12.13, -2.07], ["Ir", 1.97, 1.12, -9.78], ["Ir", -1.95, 6.18, -5.94], ["Ir", -0.16, 4.79, -2.1], ["Ir", 0.01, 5.03, -9.78], ["Ir", -4.14, 9.88, -5.88], ["Ir", -1.84, 8.56, -1.96], ["Ir", -3.94, 10.08, -13.67], ["Ir", 2.35, 6.24, -5.73], ["Ir", 4.12, 4.88, -1.84], ["Ir", 2.24, 5.81, -13.59], ["Ir", 4.23, 4.94, -9.63], ["Ir", 0.07, 9.78, -5.83], ["Ir", 2.33, 8.75, -1.86], ["Ir", 2.06, 8.37, -12.05], ["Ir", -0.01, 9.73, -13.69], ["Ir", -2.12, 13.44, -5.78], ["Ir", -1.71, 13.66, -13.42], ["Ir", 0.0, 12.44, -9.51], ["Ir", 2.11, 15.92, -1.85], ["Ir", 6.31, 6.16, -13.49], ["Ir", 2.47, 16.11, -9.5], ["Ir", 6.49, 8.67, -6.99], ["Ir", 4.25, 10.17, -5.7], ["Ir", 6.68, 8.69, -1.83], ["Ir", 4.71, 9.87, -13.63], ["Ir", 6.59, 8.67, -9.89], ["Ir", 1.92, 13.6, -5.73], ["Ir", 4.46, 12.39, -1.84], ["Ir", 2.25, 11.06, -12.47], ["Ir", 2.54, 13.79, -13.39], ["Ir", 4.66, 12.52, -9.48], ["Ir", 8.6, 7.36, -5.14], ["Ir", 10.83, 9.09, -7.13], ["Ir", 11.07, 9.09, -4.43], ["Ir", 10.65, 8.91, -1.63], ["Ir", 10.85, 8.73, -9.96], ["Ir", 7.0, 13.56, -5.74], ["Ir", 8.84, 12.58, -1.97], ["Ir", 6.97, 13.68, -13.6], ["Ir", 8.91, 12.55, -9.67], ["Ir", 4.47, 14.75, -5.8], ["Ir", 4.57, 17.2, -0.89], ["Ir", 11.04, 6.46, -5.77], ["Ir", 6.96, 16.04, -1.92], ["Ir", 6.87, 16.11, -11.79], ["Ir", 4.55, 17.22, -13.38]]}, "notes_on_the_results": {"doubts": ["Even with no defects, the shaken crystal's atoms ended 0.17 Å (rms) from the sites that another functional gave, so the host is unstable, or its structure depends on the functional. Its own distortion is in these values and in the perfect crystal's.", "In the relaxation up to 14% of a cell's atoms on sites moved by over 0.6 Å, so the lattice has partly rebuilt itself, and the name says only how it began."]}, "run_times": ["relaxations with the learned potential PET-MAD, and not DFT, 4 runs (192 atoms): 33 to 844 s each on 4 vCPUs (AMD EPYC, Intel Xeon).", "PBEsol relaxation, in VASP, 6 runs (192 atoms): 527 to 3,059 s each on 32 vCPUs (AMD EPYC).", "r²SCAN single point with optical matrix elements, in VASP, 6 runs (192 atoms): 739 to 1,789 s each on 32 vCPUs (AMD EPYC, Intel Xeon).", "PBEsol single point with optical matrix elements, in VASP, 6 runs (192 atoms): 600 to 1,180 s each on 32 vCPUs (AMD EPYC, Intel Xeon).", "LDA single point with optical matrix elements, in VASP, 6 runs (192 atoms): 630 to 2,760 s each on 32 vCPUs (AMD EPYC, Intel Xeon)."]}